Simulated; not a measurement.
{"formula": "TlI", "space_group": "Pm-3m", "property": "phonon spectrum", "method": {"name": "harmonic phonons by finite displacements in r²SCAN+rVV10", "program": "The DFT code for the forces and phonopy 4.13 for the interpolation, with our own scripts for the force constants and sums", "known_error": "In our tests of r²SCAN on insulators without moments, the highest optical frequency at Γ, without any longitudinal shift, was typically 1.3% from the measured one (91 crystals) and the entropy at 298 K 1.2% (62), with nine in ten within about 6 and 4%, but one soft polar mode was 30% too low."}, "notes": ["The force constants are from frozen waves at 14 distinct wavevectors, on a superlattice that is at least 23 Å across.", "The LO–TO splitting is from Born charges and ε∞ found by perturbation theory with r²SCAN.", "The optical frequencies at Γ are without the shift of the longitudinal modes.", "The sums over the modes are given whether or not the crystal survives to each temperature, and leave out anharmonicity and thermal expansion.", "An instability between the calculated wavevectors could be missed, as could a weak one to a uniform strain.", "The Debye temperature is that of a Debye spectrum with the same mean frequency, and can lie far from the usual one, which rests on the sound waves.", "The dispersion's lines are in the reciprocal axes of the conventional cell, and run from Γ up to the wave that doubles the primitive cell. A point with * is interpolated, which is least sure for the lowest branches, and can make a real mode imaginary. At ζ = 0 the longitudinal modes have their shift for that direction.", "The vibrations are calculated without spin–orbit coupling, which can shift them with such heavy atoms.", "The remaining notes are on the crystal's structure and ground state.", "A real form can lie above another if it is made at high pressure or temperature. DFT can also misrank two forms, as r²SCAN puts rutile above anatase, and hcp Co above bcc.", "Without spin–orbit coupling, the gap in r²SCAN+rVV10 of a halide of Tl or Pb is typically about 10% too narrow.", "With spin–orbit coupling a gap in r²SCAN+rVV10 is usually too narrow, so it needn't be nearer the real one than the gap without."], "values": {"has_imaginary_modes": false, "highest_frequency_cm-1": 88, "optical_frequencies_at_gamma_cm-1": [35, 35, 35], "highest_longitudinal_frequency_at_gamma_cm-1": 88, "frequencies_at_zone_boundary_cm-1": {"M": [19, 30, 34, 34, 63, 63], "X": [23, 23, 43, 43, 60, 87], "R": [39, 39, 39, 76, 76, 76]}, "dispersion_cm-1": {"(ζ, 0, 0)": {"ζ = 0": [0, 0, 0, 35, 35, 88], "ζ = 1/8*": [10, 10, 23, 36, 36, 88], "ζ = 1/4": [18, 18, 39, 39, 42, 88], "ζ = 3/8*": [22, 22, 42, 42, 55, 88], "ζ = 1/2": [23, 23, 43, 43, 60, 87]}, "(ζ, ζ, 0)": {"ζ = 0": [0, 0, 0, 35, 35, 88], "ζ = 1/8*": [13, 17, 29, 37, 42, 84], "ζ = 1/4": [20, 27, 38, 47, 52, 76], "ζ = 3/8*": [20, 32, 34, 41, 61, 70], "ζ = 1/2": [19, 30, 34, 34, 63, 63]}, "(ζ, ζ, ζ)": {"ζ = 0": [0, 0, 0, 35, 35, 88], "ζ = 1/8": [19, 19, 33, 43, 43, 80], "ζ = 1/4": [30, 30, 42, 59, 59, 66], "ζ = 3/8": [36, 36, 37, 66, 71, 71], "ζ = 1/2": [39, 39, 39, 76, 76, 76]}}, "density_of_states": {"bin_width_cm-1": 5, "percent_of_modes": [0, 0, 1, 2, 12, 9, 9, 11, 12, 9, 5, 6, 5, 5, 8, 3, 3, 1]}, "mean_frequency_cm-1": 46, "mean_frequency_by_element_cm-1": {"Tl": 34, "I": 57}, "debye_temperature_of_the_mean_frequency_K": 88, "widest_gap_cm-1": 0, "zero_point_energy_meV_per_atom": 8.5, "vibrational_free_energy_meV_per_atom": {"50 K": 3, "100 K": -13, "200 K": -62, "298 K": -123, "600 K": -356, "1000 K": -726}, "vibrational_entropy_J_per_K_mol_atoms": {"50 K": 22.2, "100 K": 38.1, "200 K": 55.0, "298 K": 64.9, "600 K": 82.3, "1000 K": 95.0}, "isochoric_heat_capacity_J_per_K_mol_atoms": {"50 K": 21.3, "100 K": 23.9, "200 K": 24.7, "298 K": 24.8, "600 K": 24.9, "1000 K": 24.9}, "isochoric_specific_heat_at_298_K_J_per_g_K": 0.15, "mean_on_site_force_constant_N_per_m": {"Tl": 16, "I": 27}, "rms_displacement_along_one_axis_at_298_K_Å": {"Tl": 0.208, "I": 0.159}, "rms_displacement_along_one_axis_at_0_K_Å": {"Tl": 0.052, "I": 0.051}}, "measured": ["Measured on TlI (Cmcm): Debye temperature 103 K (polycrystal, calorimetric, specific heat at 1.7-20 K).", "Measured on TlI (Cmcm): heat capacity 52.51 J/(mol K) (298 K).", "Measured on TlI (Cmcm): heat capacity 52.51 J/(mol K), or 26.25 J/(K·mol of atoms) (298 K).", "Measured on TlI (Cmcm): standard entropy 128 J/(mol K) (298.15 K, evaluated compilation).", "Measured on TlI (Cmcm): standard entropy 127.6 J/(mol K), or 63.8 J/(K·mol of atoms) (298 K).", "Measured on TlI (orthorhombic, Cmcm): standard entropy 128 J/(mol K), or 64 J/(K·mol of atoms) (298 K).", "Measured: zone-centre TO phonon 52 cm⁻¹ (CsCl type).", "Measured: zone-centre TO phonon 53 cm⁻¹ (CsCl type, infrared absorption)."], "structure": {"cell": {"a": 4.186}, "sites": [["Tl", "1a", 0, 0, 0], ["I", "1b", 0.5, 0.5, 0.5]], "relaxed_in": "r²SCAN+rVV10", "starting_structure": "a calculated one from the Materials Project"}, "ground_state": {"method": "r²SCAN+rVV10", "program": "dft", "energy_above_hull_meV_per_atom": 9, "magnetic_order": "none"}, "notes_on_the_results": {"notes": ["The zone's boundary is listed only where a wave doubles the cell. The softest mode there has 100% of its kinetic energy on Tl. Tl moves furthest.", "The spectrum has no gap wider than 6 cm⁻¹.", "The remaining notes are on the crystal's structure and ground state.", "The crystal lies 9 meV per atom above another structure of this formula, a measured one (COD 9008981) in space group Cmcm."]}, "run_times": {"this_property": ["r²SCAN+rVV10 single point, 6 runs: from 6 s (2 atoms, 8×8×8 k-mesh) to 22 s (4 atoms, 256 k-points) on 4 vCPUs (AMD EPYC), summing to 94 s.", "r²SCAN+rVV10 single point, 13 runs: from 10 s (8 atoms, 128 k-points) to 25 s (16 atoms, 64 k-points) on 16 vCPUs (AMD EPYC), summing to 3.8 min.", "r²SCAN DFPT permittivity and Born charges with their ground state (2 atoms, 256 k-points, further k-points of its own for the field's response): 11 s on 4 vCPUs (Intel Xeon Platinum 8488C).", "phonopy, phonon spectrum and thermal properties from given force constants (2 atoms): 3 s on 4 vCPUs (Intel Xeon).", "phonopy, phonon density of states from given force constants (2 atoms): 3 s on 4 vCPUs (Intel Xeon).", "phonopy, phonon dispersion from given force constants (2 atoms): 2 s on 4 vCPUs (Intel Xeon).", "Together these used 68 vCPU-minutes."]}}